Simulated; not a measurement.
{"reaction": "RuCl3 → RuCl2 + Cl", "what": "Loss of Cl from ruthenium trichloride as a radical, in the gas", "about": "Each species is calculated as one uncharged molecule in vacuum, in its lowest form found, whatever its form in a real solid, liquid or vapour. Molecules are chosen to fill series, and some have never been made.", "series": ["Loss of Cl from MCl3 as a radical, in the gas", "Loss of X from RuX3 as a radical, in the gas", "Loss of Cl from RuClₙ as a radical, in the gas"], "method": {"program": "The DFT code, in Gaussian basis sets, with all electrons and scalar relativity (X2C).", "structures": "Shapes, conformers and spins were searched with the learned potential OrbMol-v2. The lowest few of each spin were then relaxed in PBE0-D3(BJ), which also gave the harmonic vibrations. That used x2c-TZVPPall on C and H, and the energies' basis on other atoms.", "energies": "Single points on those structures, each with a search for lower electronic states, in x2c-TZVPPall (quadruple zeta from K on) with added diffuse functions, and with no counterpoise correction. Open shells are unrestricted, and so is a singlet where that lowers it. Each species has the spin that is lowest in ωB97M-V, which is the main method. ωB97M(2) is a double hybrid. Its second-order term can fail badly for a partly filled d shell, above all in the first row.", "CCSD(T)": "On restricted Hartree–Fock orbitals, in x2c-TZVPPall, plus MP2's change on going to x2c-QZVPPall with added diffuse functions. Hf to Hg instead have cc-pwCVTZ-PP and cc-pwCVQZ-PP, with core potentials. The valence is correlated, with any shells just under it, and the rest is frozen. It isn't extrapolated to a complete basis. Where CCSD(T)'s reference wasn't Hartree–Fock's lowest determinant, both runs of MP2 kept that reference, by maximum overlap. ", "thermal_terms": "An ideal gas at 1 bar, of rigid rotors with PBE0-D3(BJ)'s unscaled harmonic vibrations. The entropy of modes under about 100 cm⁻¹ is damped by Grimme's formula. Only one conformer counts, so entropies and free energies of floppy molecules are rough. All the methods share these terms, and the spin–orbit shift.", "charges_and_bond_orders": "Intrinsic charges and spin populations come from the DFT code's own form of intrinsic atomic orbitals, and bond orders are Wiberg–Mayer indices in similar orbitals.", "spin_orbit_coupling": "Its shift is that of self-consistent two-component PBE0, in a triple-zeta basis with spin–orbit core potentials on heavy atoms. A light degenerate radical has its first-order lowering instead, and a free F, Cl or Br atom has its hydride's shift plus that lowering (an atom's from the DFT code's built-in PBE atom)."}, "check_against_measurements": "This reaction counts as unchecked, as the check had too few cases like it. On 30 measured transition metals' bond enthalpies (nearly all to F, Cl or methyl, and none of them to Zr or Hf), ωB97M-V is off by a mean of 18 kJ/mol (4.8%), and passes the marks that were set beforehand.", "check_of_the_search": "Of 139 random reactions that were searched again, with 2.5 times the effort and other random starts, 0 of 263 species and 2 of 32 saddles came out over 4 kJ/mol lower. The largest fall in a barrier was 41 kJ/mol (13%). The reaction enthalpies moved by a mean of 0.1 kJ/mol (0.04%). That leaves out 1 whose repeat hadn't ended.", "doubts": ["Some of these results are doubtful; see the notes after them."], "products_less_reactants": {"enthalpy_at_298_K_kJ_per_mol": {"ωB97M-V": 228.7, "PBE0-D3(BJ)": 242.4, "r²SCAN-D4": 276.1, "ωB97M(2)": 240.1, "CCSD(T)": 227.9}, "agreement": "The 5 values agree on its sign. They span 48 kJ/mol, or 21% of ωB97M-V's.", "its_parts_kJ_per_mol": {"ωB97M-V electronic energy": 232.7, "spin–orbit shift": -3.7, "PBE0-D3(BJ) zero-point energy": -3.6, "heating to 298 K": 3.3}, "PBE0-D3(BJ)_entropy_at_298_K_J_per_mol_K": 103, "ωB97M-V_Gibbs_energy_at_1_bar_kJ_per_mol": {"298 K": 198, "500 K": 177, "700 K": 155}, "D3(BJ)_dispersion's_part_of_PBE0's_value_kJ_per_mol": 7.1}, "the_broken_bond_in_PBE0-D3(BJ)": {"ligand": "Cl", "distances_Å": {"Ru–Cl": 2.204}, "bond_order": 0.86, "relaxed_force_constant_N_per_m": 256, "ligand's_intrinsic_charge_e": -0.36, "ligand's_Bader_charge_e": -0.43, "electronic_energy_to_part_the_unrelaxed_fragments_kJ_per_mol": 328, "their_relaxation_afterwards_kJ_per_mol": {"the rest": -82, "the ligand": 0}}, "ceilings_on_the_rate": {"method": "A rough ceiling, as no path was searched: the equilibrium constant, times the rate at which the two products would rejoin if every collision of hard spheres 5 Å across did so, and at most kT/h. A barrier to rejoining, a change of spin or the need to line up makes the real rate lower, perhaps by powers of ten. It's the forward rate alone, in the high-pressure limit, so a small molecule at a reactor's pressure can be far slower, and a surface far faster. The rates aren't checked against measurements, and an error of 10 kJ/mol changes one 8-fold at 300 °C. The methods share their entropies, whose error can be tenfold too, and isn't in the spread.", "200 °C": {"log10_of_the_rate_per_s": {"ωB97M-V": -10.0, "PBE0-D3(BJ)": -11.5, "r²SCAN-D4": -15.2, "ωB97M(2)": -11.2, "CCSD(T)": -9.9}, "spread_across_methods_in_powers_of_ten": 5.3, "in_ωB97M-V": {"set_by": "the products' parting", "ΔH_kJ_per_mol": 230, "log10_of_the_prefactor_of_exp(−ΔH/RT)_per_s": 15.5}}, "300 °C": {"log10_of_the_rate_per_s": {"ωB97M-V": -5.6, "PBE0-D3(BJ)": -6.8, "r²SCAN-D4": -9.9, "ωB97M(2)": -6.6, "CCSD(T)": -5.5}, "spread_across_methods_in_powers_of_ten": 4.4, "in_ωB97M-V": {"set_by": "the products' parting", "ΔH_kJ_per_mol": 231, "log10_of_the_prefactor_of_exp(−ΔH/RT)_per_s": 15.5}}, "400 °C": {"log10_of_the_rate_per_s": {"ωB97M-V": -2.5, "PBE0-D3(BJ)": -3.5, "r²SCAN-D4": -6.1, "ωB97M(2)": -3.3, "CCSD(T)": -2.4}, "spread_across_methods_in_powers_of_ten": 3.7, "in_ωB97M-V": {"set_by": "the products' parting", "ΔH_kJ_per_mol": 232, "log10_of_the_prefactor_of_exp(−ΔH/RT)_per_s": 15.6}}}, "species": [{"species": "RuCl3", "name": "ruthenium trichloride", "formula": "Cl3Ru", "spin": "quartet", "⟨S²⟩_in_ωB97M-V": 3.768, "spins_tried": ["doublet", "quartet", "sextet"], "electronic_energies_of_other_low_spins_over_this_one_kJ_per_mol": {"sextet": {"ωB97M-V": 38.8, "PBE0-D3(BJ)": 29.3, "r²SCAN-D4": 30.5, "ωB97M(2)": 42.1}, "doublet": {"ωB97M-V": 37.7, "PBE0-D3(BJ)": 43.3, "r²SCAN-D4": 49.8, "ωB97M(2)": 35.3}}, "starts_relaxed": {"by the learned potential": 54, "by DFT, until clearly higher": 15}, "in_PBE0-D3(BJ)": {"bonds_to_the_centre": [{"ligand": "Cl", "count": 1, "distances_Å": {"Ru–Cl": 2.165}, "bond_order": 1.06, "relaxed_force_constant_N_per_m": 272, "ligand's_intrinsic_charge_e": -0.22}, {"ligand": "Cl", "count": 2, "distances_Å": {"Ru–Cl": 2.204}, "bond_order": 0.86, "relaxed_force_constant_N_per_m": 256, "ligand's_intrinsic_charge_e": -0.36}], "angles_degrees": {"Cl–Ru–Cl": [105, 151]}, "centre's_charge_e": {"intrinsic": 0.94, "Bader": 1.19}, "centre's_intrinsic_spin_population": 2.42, "dipole_moment_D": 0.6, "highest_filled_level_eV": -7.97, "orbital_gap_eV": 3.34, "zero_point_energy_kJ_per_mol": 9.0, "entropy_at_298_K_J_per_mol_K": 353, "strongest_harmonic_infrared_bands_[cm⁻¹,km/mol]": [[106, 1], [376, 2], [422, 50], [434, 138]], "atoms_Å": "Ru 0.000 0.000 0.000; Cl -0.493 1.123 -1.784; Cl -1.819 0.102 1.240; Cl 2.072 -0.678 -0.325"}}, {"species": "RuCl2", "name": "ruthenium dichloride", "formula": "Cl2Ru", "spin": "quintet", "⟨S²⟩_in_ωB97M-V": 6.009, "spins_tried": ["singlet", "triplet", "quintet"], "electronic_energies_of_other_low_spins_over_this_one_kJ_per_mol": {"broken-symmetry triplet (a mixture of spins, with ⟨S²⟩ = 2.90 in ωB97M-V)": {"ωB97M-V": 76.1, "PBE0-D3(BJ)": 76.2, "r²SCAN-D4": 71.0, "ωB97M(2)": 81.5}}, "starts_relaxed": {"by the learned potential": 22, "by DFT, until clearly higher": 10}, "in_PBE0-D3(BJ)": {"bonds_to_the_centre": [{"ligand": "Cl", "count": 2, "distances_Å": {"Ru–Cl": 2.234}, "bond_order": 0.81, "relaxed_force_constant_N_per_m": 242, "ligand's_intrinsic_charge_e": -0.47}], "angles_degrees": {"Cl–Ru–Cl": [180]}, "centre's_charge_e": {"intrinsic": 0.93, "Bader": 1.05}, "centre's_intrinsic_spin_population": 3.55, "dipole_moment_D": 0.0, "highest_filled_level_eV": -7.98, "orbital_gap_eV": 3.83, "zero_point_energy_kJ_per_mol": 5.5, "entropy_at_298_K_J_per_mol_K": 291, "strongest_harmonic_infrared_bands_[cm⁻¹,km/mol]": [[426, 159]], "atoms_Å": "Ru 0.000 0.000 0.000; Cl 2.054 -0.324 0.815; Cl -2.054 0.325 -0.815"}}, {"species": "Cl", "name": "chlorine atom", "formula": "Cl", "smiles": "[Cl]", "spin": "doublet", "⟨S²⟩_in_ωB97M-V": 0.752}], "notes_on_the_results": {"doubts": ["RuCl2 has a degenerate ground state, whose spin–orbit lowering (about 12 kJ/mol to first order) is treated only roughly, and may be missed in part or wholly. Every method shares that error.", "The DFT code warned of RuCl3 in CCSD(T) (reference not lowest), so that method's value is less sure."]}, "run_times": ["search over shapes, conformers and spins, with the learned potential OrbMol-v2, 2 runs (3 to 4 atoms): 20 to 25 s each on 4 vCPUs (AMD EPYC).", "PBE0-D3(BJ) relaxations and vibrations, in the DFT code, 3 runs (1 to 4 atoms): 5 to 2,424 s each on 4 vCPUs (AMD EPYC, Intel Xeon).", "single points in four functionals, with PBE0's charges and bond orders, in the DFT code, 6 runs (1 to 4 atoms): 7 to 196 s each on 4 vCPUs (AMD EPYC, Intel Xeon).", "PBE0 single points without and with spin–orbit coupling, in the DFT code, 3 runs (2 to 4 atoms): 3 to 50 s each on 4 vCPUs (AMD EPYC).", "CCSD(T) in a triple-zeta basis, and MP2 in a quadruple-zeta one, in the DFT code, 3 runs (3 to 4 atoms): 43 to 356 s each on 8 vCPUs (AMD EPYC).", "CCSD(T) in a triple-zeta basis, and MP2 in a quadruple-zeta one, in the DFT code (1 atoms): 4 s on 4 vCPUs (AMD EPYC).", "PBE0-D3(BJ) single points of the two unrelaxed fragments, in the DFT code (3 atoms): 9 s on 4 vCPUs (AMD EPYC)."]}